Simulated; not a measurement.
{"formula": "LaCoCuP2", "space_group": "I-4m2", "property": "magnetic ground state among collinear orders", "method": {"name": "r²SCAN", "program": "dft", "known_error": "On metals of V to Ni other than oxides and halides in our tests, it told rightly whether a magnet has a net moment or is an antiferromagnet in 82 of 96, made strong magnets' net moments 14% too large on average, and gave moments to 13 of 22 that have no magnetic order. Its competing phases and elements may have used any of our builds. Put on one zero, their energies agreed within 0.13 meV per atom in nine of ten, but about one magnetic run in fifty ended in another state."}, "notes": ["The moments are spins alone, and a site's is that within a sphere whose radius is about 0.4 of its atom's shortest bond.", "r²SCAN puts the magnetic metals Cr, Fe and Co too low in energy beside many of their compounds, so one that has been made can seem unstable, most of all where that element is among its competing phases.", "Plain r²SCAN's moments in the antiferromagnetic metals that we tested were about right where the measured ones are large, but 1 to 2 μB too high where those are about 2 μB or less. Plain r²SCAN also gives moments, small or large, to many metals that have no magnetic order."], "caution": "Some of these results are doubtful; see the notes after them.", "values": {"magnetic_order": "antiferromagnetic", "kind_of_order_is_decided_in_this_method": true, "net_moment_μB_per_formula_unit": 0.0, "site_moments_μB": {"Co": [1.58, -1.58], "Cu": [0.1, -0.1], "P": [0.06, -0.06]}, "list_of_orders": [{"order": "the ground state's order (spins opposed in none of the Co–Co pairs at 3.83 Å and all at 6.31 Å)", "energy_meV_per_magnetic_atom": -25}, {"order": "spins opposed in half of the Co–Co pairs at 3.83 Å and half at 6.31 Å", "energy_meV_per_magnetic_atom": -1.1}, {"order": "parallel spins", "energy_meV_per_magnetic_atom": 0}, {"order": "spins opposed in all of the Co–Co pairs at 3.83 Å and half at 6.31 Å", "energy_meV_per_magnetic_atom": 26}]}, "structure": {"cell": {"a": 3.836, "c": 11.376}, "sites": [["La", "2a", 0, 0, 0], ["Co", "2c", 0, 0.5, 0.25], ["Cu", "2d", 0, 0.5, 0.75], ["P", "4e", 0, 0, 0.363]], "relaxed_in": "r²SCAN", "starting_structure": "a calculated one from the Alexandria database"}, "ground_state": {"method": "r²SCAN", "program": "dft", "energy_above_hull_meV_per_atom": 75}, "notes_on_the_results": {"notes": ["By their coarse meshes of k-points, the list's energies can be several meV off.", "Spins are parallel out to 5.42 Å, and opposed in all of the Co–Co pairs at 6.30 Å and in none at 7.67 Å. The spins form alternating (001) layers, 5.7 Å apart.", "This is the lowest state found from nine collinear starts. The list's distances and energies, per Co, are from rougher runs with fewer k-points, on the structure relaxed from parallel spins. With the two compared states relaxed and with the full k-points, this state lies 23 meV per Co below parallel spins. The list leaves out the state without moments, which lies at +159."]}}